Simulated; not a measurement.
{"formula": "NaSO2", "space_group": "P2/c", "property": "electric field gradients and quadrupole couplings", "method": {"name": "r²SCAN", "program": "dft", "known_error": "In our tests on 74 crystals, 83 quadrupole couplings of various elements lay typically 10% from the measured ones, and within 25% four times in five, though small ones can be far off."}, "notes": ["The gradients are for atoms at rest. Vzz is the tensor's principal value of largest size. A coupling is the size of eQVzz/h, for the isotope's tabulated quadrupole moment Q (Stone, IAEA, INDC(NDS)-0833, 2021). A site's number counts its element's sites in the structure's order.", "The remaining notes are on the crystal's structure and ground state.", "The gap in r²SCAN is typically 20 to 30% too narrow, by our tests."], "caution": "Some of these results are doubtful; see the notes after them.", "values": {"sites": {"Na": {"Vzz_1e21_V_per_m2": 1.03, "asymmetry": 0.86, "Vzz_axis": "at 89° to its shortest bond (to O)", "isotope": "23Na", "quadrupole_coupling_size_MHz": 2.6, "highest_NQR_line_MHz": 1.45}, "S": {"Vzz_1e21_V_per_m2": -14.1, "asymmetry": 0.83, "isotope": "33S", "quadrupole_coupling_size_MHz": 23.7, "highest_NQR_line_MHz": 13.1}, "O1": {"Vzz_1e21_V_per_m2": 12.1, "asymmetry": 0.24, "isotope": "17O", "quadrupole_coupling_size_MHz": 7.51, "highest_NQR_line_MHz": 2.23}, "O2": {"Vzz_1e21_V_per_m2": 12.1, "asymmetry": 0.2, "isotope": "17O", "quadrupole_coupling_size_MHz": 7.52, "highest_NQR_line_MHz": 2.24}}}, "structure": {"cell": {"a": 6.414, "b": 6.438, "c": 6.588, "beta": 119.54}, "sites": [["Na", "4g", 0.237, 0.1506, 0.0212], ["S", "4g", 0.3073, 0.3474, 0.5705], ["O", "4g", 0.1801, 0.1895, 0.6428], ["O", "4g", 0.3833, 0.2414, 0.413]], "relaxed_in": "r²SCAN", "starting_structure": "a measured one from the Crystallography Open Database"}, "ground_state": {"method": "r²SCAN", "program": "dft", "energy_above_hull_meV_per_atom": 185, "magnetic_order": "none"}, "notes_on_the_results": {"notes": ["Where the asymmetry is near 1, Vzz's sign and axis say little."]}, "run_times": {"this_property": ["r²SCAN single point with electric field gradients (16 atoms, 180 k-points): 7 s on 16 vCPUs (AMD EPYC)."]}}